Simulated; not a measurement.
{"formula": "Ti2GeSi3", "space_group": "C222_1", "property": "electron–phonon coupling and superconductivity", "method": {"name": "Harmonic phonons and their coupling to the electrons by linear response in r²SCAN, without spin–orbit coupling, and then the isotropic Eliashberg equations, with an assumed μ* of 0.13, the conventional value (arXiv:cond-mat/9604124), which we take at the phonons' root mean square energy", "program": "dft", "known_error": "In our tests on 39 superconductors it gave 0.3 to 5.5 times the measured transition temperature, and typically 1.3 times, on 20 its λ was typically 1.5 times the value inferred from experiment, and a few metals that hardly superconduct, or don't, got transitions of up to 12 K."}, "notes": ["The mesh of phonons stands for a supercell 12 Å wide. The electrons' smearing of 0.4 eV, with which the phonons were calculated, can hide a weak charge-density wave.", "A transition temperature of zero means that none was found down to 0.1 K."], "structure": {"cell": {"a": 4.843, "b": 8.335, "c": 8.581}, "sites": [["Ti", "4a", 0.2472, 0, 0], ["Ti", "4b", 0, 0.751, 0.25], ["Ge", "4b", 0, 0.4146, 0.25], ["Si", "4b", 0, 0.0873, 0.25], ["Si", "8c", 0.244, 0.1638, 0.4968]], "relaxed_in": "r²SCAN", "starting_structure": "an ordered model of a disordered alloy, made by putting other elements into a structure from the Materials Project or the Crystallography Open Database and relaxing it with the learned potential PET-OMat"}, "values": {"electron_phonon_coupling_lambda": 0.33, "lambda_by_the_element_that_moves": {"Ti": 0.11, "Ge": 0.06, "Si": 0.16}, "three_lowest_branches_share_of_lambda_percent": 11, "most_strongly_coupled_share_of_the_zone_that_gives_half_of_lambda_percent": 36, "superconducting_temperature_K": 0.0, "superconducting_temperature_at_other_mu_star_K": {"0.10": 0.3, "0.16": 0}, "superconducting_temperature_anisotropic_K": 0.0, "sommerfeld_coefficient_with_phonon_enhancement_mJ_per_K2_per_mol_of_formula_units": 6.9, "states_of_both_spins_at_fermi_level_per_eV_per_atom": 0.37, "plasma_energy_eV": 5.2, "root_mean_square_fermi_speed_1e6_m_per_s": 0.63, "coupling_weighted_logarithmic_mean_phonon_energy_meV": 27, "coupling_weighted_root_mean_square_phonon_energy_meV": 31, "lambda_times_mean_square_phonon_energy_meV2": 320, "phonon_energy_below_which_half_of_lambda_lies_meV": 29, "highest_phonon_energy_meV": 52}, "ground_state": {"method": "r²SCAN", "program": "dft", "energy_above_hull_meV_per_atom": 65, "magnetic_order": "none"}, "notes_on_the_results": {"notes": ["With an eighth of the points on the mesh for the Fermi surface, λ comes out 8% lower. The density of states on the mesh for the Fermi surface is 4% above the converged one, so λ is probably about as much too high. The phonons' own mesh wasn't refined. The phonons were calculated directly at only some of the wavevectors that would double the primitive cell, so an instability there could be missed. They are only interpolated at q = (0, 0, 0.5), q = (0, 1, 0.5) and q = (0.5, 0.5, 0) in the reciprocal axes of the cell that is given."]}, "run_times": {"this_property": ["r²SCAN single point, 2 runs (12 atoms): 7 s (48 k-points) and 33 s (500 k-points) on 4 vCPUs (AMD EPYC).", "r²SCAN relaxation (12 atoms, 256 k-points, 4 steps): 13 s on 16 vCPUs (AMD EPYC).", "r²SCAN DFPT electron–phonon coupling with its ground state, Boltzmann resistivity and Eliashberg equations (12 atoms, 324 k-points, 12-point q-mesh, 6,144-point fine k- and q-mesh): 2.1 h on 60 vCPUs (Intel Xeon).", "Together these used 129 vCPU-hours."]}}